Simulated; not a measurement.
{"formula": "Ti3Sb2(PO4)6", "space_group": "R3", "property": "relaxed structure and formation energy", "method": {"name": "r²SCAN", "program": "dft", "known_error": "On oxides and halides in our tests, it missed measured formation enthalpies by 0.07 eV per atom and volumes by 1% on average. Its competing phases and elements may have used any of our builds. Put on one zero, their energies agreed within 0.13 meV per atom in nine of ten, but about one magnetic run in fifty ended in another state."}, "notes": ["A learned potential took the relaxation's first steps, and DFT finished it. No distortion of lower symmetry was looked for, except any that an order of spins or orbitals brings, so the crystal may be unstable against one.", "The values with spin–orbit coupling rest on a further run, with no atom moved. All the others leave it out.", "The hull is built from a list of measured and predicted phases of these elements, in the same method. Most of those were relaxed by a learned potential and then loosely by DFT, which in a few left the potential's cell as it was.", "In our tests the cohesive energies of 22 transition metals missed by 0.4 eV per atom on average, and a compound carries its elements' errors in proportion.", "A label such as Ti1 counts that element's sites, in the structure's order.", "Our list of phases has no other structure of this formula, so none was compared.", "The relaxed crystal is itself among the listed phases, one from the Materials Project.", "The gap in r²SCAN is typically 20 to 30% too narrow, by our tests."], "structure": {"cell": {"a": 8.398, "c": 22.856}, "sites": [["Ti", "3a", 0, 0, 0], ["Ti", "3a", 0, 0, 0.2062], ["Ti", "3a", 0, 0, 0.5249], ["Sb", "3a", 0, 0, 0.3751], ["Sb", "3a", 0, 0, 0.8193], ["P", "9b", -0.0024, 0.3554, 0.9469], ["P", "9b", 0.0156, 0.7242, 0.1049], ["O", "9b", 0.0008, 0.4543, 0.0015], ["O", "9b", 0.0162, 0.8365, 0.4447], ["O", "9b", 0.052, 0.833, 0.049], ["O", "9b", 0.0502, 0.8427, 0.158], ["O", "9b", 0.0718, 0.8494, 0.7713], ["O", "9b", 0.1546, 0.4748, 0.2312], ["O", "9b", 0.1817, 0.4565, 0.621], ["O", "9b", 0.1874, 0.4502, 0.9174]], "relaxed_in": "r²SCAN", "before_relaxation": {"source": "a calculated one from the Alexandria database", "space_group": "R3", "cell": {"a": 8.535, "c": 23.146}, "sites": [["Ti", "3a", 0, 0, 0], ["Ti", "3a", 0, 0, 0.2042], ["Ti", "3a", 0, 0, 0.5275], ["Sb", "3a", 0, 0, 0.3751], ["Sb", "3a", 0, 0, 0.8191], ["P", "9b", 0.0019, 0.3567, 0.9466], ["P", "9b", 0.0156, 0.7243, 0.1043], ["O", "9b", 0.0084, 0.4546, 0.0015], ["O", "9b", 0.0097, 0.8332, 0.4441], ["O", "9b", 0.0448, 0.8298, 0.0485], ["O", "9b", 0.048, 0.842, 0.157], ["O", "9b", 0.0668, 0.8461, 0.7712], ["O", "9b", 0.1552, 0.4758, 0.233], ["O", "9b", 0.178, 0.4603, 0.6203], ["O", "9b", 0.1863, 0.4521, 0.9154]]}}, "values": {"formation_energy_eV_per_atom": -2.45, "energy_above_hull_meV_per_atom": 70, "cohesive_energy_eV_per_atom": 5.53, "band_gap_eV": 2.77, "gap_is_direct": false, "least_direct_gap_eV": 2.78, "density_g_per_cm3": 3.41, "volume_Å3_per_atom": 13.29, "magnetic_order": "none", "formation_energy_with_spin_orbit_eV_per_atom": -2.448, "band_gap_with_spin_orbit_eV": 2.76, "least_direct_gap_with_spin_orbit_eV": 2.78, "dimensions_of_bonding": 3, "is_polar": true, "nearest_neighbours_Å": {"P–O": 1.49, "Ti–O": 1.8, "Sb–O": 1.98}, "neighbours": {"Ti1": "6 O (3 at 1.89 and 3 at 2.01 Å) [TiO₆ octahedron, angles 86 to 93°]", "Ti2": "6 O (3 at 1.90 and 3 at 1.92 Å) [TiO₆ octahedron, angles 85 to 94°]", "Ti3": "6 O (3 at 1.80 and 3 at 2.33 Å)", "Sb1": "6 O (3 at 2.15 and 3 at 2.62 Å) [distorted SbO₃ trigonal pyramid]", "Sb2": "3 O at 1.98 Å [SbO₃ trigonal pyramid]", "P1 and P2": "4 O at 1.49 to 1.59 Å", "O1": "1 P at 1.49 Å and 1 Sb at 2.62 Å (P–O–Sb 113°)", "O2": "1 P at 1.57 Å, 1 Sb at 2.15 Å and 1 Ti at 2.33 Å", "O3, O4, O6, O7 and O8": "1 P at 1.50 to 1.59 Å and 1 Ti at 1.80 to 2.01 Å (P–O–Ti 137 to 166°)", "O5": "1 P at 1.56 Å and 1 Sb at 1.98 Å (P–O–Sb 138°)"}, "shortest_distances_of_other_pairs_Å": {"Ti–Sb": 3.42}, "lowest_mixture_of_other_formulas": [{"formula": "Ti2O(PO4)2", "space_group": "C2/m", "share_of_atoms": 0.371, "formation_energy_eV_per_atom": -2.845, "structure_is_by_analogy": true}, {"formula": "SbPO4", "space_group": "P2_1/m", "share_of_atoms": 0.343, "formation_energy_eV_per_atom": -2.025, "structure_is_from": "the Materials Project"}, {"formula": "TiP2O7", "space_group": "P2_1/c", "share_of_atoms": 0.286, "formation_energy_eV_per_atom": -2.691, "structure_is_by_analogy": true}], "energy_above_that_mixture_meV_per_atom": 70}, "notes_on_the_results": {"notes": ["Through their 6 O, Ti1 and Ti2 each share corners with 6 P. Through its 6 O, Ti3 shares a face with 1 Sb, and corners with 6 P. Through its 6 O, Sb1 shares a face with 1 Ti, and corners with 6 P. Through its 3 O, Sb2 shares corners with 3 P. Through its 4 O, P1 shares corners with 3 Ti and 1 Sb. Through its 4 O, P2 shares corners with 3 Ti and 2 Sb.", "The formation energy is relative to ω-Ti (lower in r²SCAN than its usual form), rhombohedral Sb, black P (measured enthalpies usually start from red P or else from white P, which lies higher) and O₂ molecules.", "No moments survive from a start with parallel spins.", "The band gap is indirect, from the zone-boundary point k = (0, 0.5, 1) to the zone-boundary point k = (0, 0, 1.5). The least direct gap lies at the zone-boundary point k = (0, 0.5, 1). Here k is in the reciprocal axes of the conventional cell."]}, "run_times": {"relaxation_and_ground_state": ["The learned potential PET-MAD, first guess at the structure, which DFT may not use (35 atoms): 19 s on 4 vCPUs (AMD EPYC).", "r²SCAN single point, 2 runs (35 atoms): 11 s (25 k-points, spin-polarised) and 15 s (98 k-points) on 16 vCPUs (AMD EPYC).", "r²SCAN single point (35 atoms, 16 k-points): 15 s on 4 vCPUs (AMD EPYC).", "r²SCAN relaxation (35 atoms, 25 k-points, 8 steps): 18 s on 16 vCPUs (AMD EPYC).", "r²SCAN single point with band energies, 2 runs (35 atoms, 25 k-points): 23 s (bands at 44 k-points) and 28 s (bands at 56 k-points) on 16 vCPUs (AMD EPYC).", "r²SCAN+SOC single point with band energies (35 atoms, 16 k-points, bands at 9 k-points): 21 s on 16 vCPUs (AMD EPYC).", "Together these used 33 vCPU-minutes."]}}